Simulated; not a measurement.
{"formula": "BaSn2S3", "space_group": "P2_1/m", "property": "relaxed structure and formation energy", "method": {"name": "r²SCAN+rVV10", "program": "dft", "known_error": "On compounds with a large volume per atom in our tests, it missed measured formation enthalpies by 0.06 eV per atom and volumes by 1.7% on average. Its competing phases and elements may have used any of our builds. Put on one zero, their energies agreed within 0.13 meV per atom in nine of ten, but about one magnetic run in fifty ended in another state."}, "notes": ["The values with spin–orbit coupling rest on a further run, with no atom moved. All the others leave it out.", "The hull is built from a list of measured and predicted phases of these elements, in the same method. Most of those were relaxed by a learned potential and then loosely by DFT, which in a few left the potential's cell as it was.", "A label such as Ba1 counts that element's sites, in the structure's order.", "The formation energy is relative to bcc Ba, grey Sn and orthorhombic S₈.", "The gap in r²SCAN+rVV10 is typically 20 to 30% too narrow, by our tests."], "caution": "Some of these results are doubtful; see the notes after them.", "structure": {"cell": {"a": 6.162, "b": 13.522, "c": 11.844, "beta": 100.9}, "sites": [["Ba", "2e", 0.1207, 0.25, 0.476], ["Ba", "4f", 0.2067, 0.0782, 0.871], ["Sn", "2e", 0.6169, 0.25, 0.7933], ["Sn", "2e", 0.8427, 0.25, 0.1009], ["Sn", "4f", 0.2212, 0.5511, 0.4488], ["Sn", "4f", 0.4547, 0.1142, 0.2266], ["S", "2e", 0.2484, 0.25, 0.0701], ["S", "2e", 0.5725, 0.25, 0.3785], ["S", "2e", 0.9597, 0.25, 0.7174], ["S", "4f", 0.0876, 0.0792, 0.2897], ["S", "4f", 0.2576, 0.6069, 0.0505], ["S", "4f", 0.408, 0.0714, 0.6138]], "relaxed_in": "r²SCAN+rVV10", "before_relaxation": {"source": "a measured one from the Crystallography Open Database", "space_group": "P2_1/m", "cell": {"a": 6.139, "b": 13.493, "c": 11.821, "beta": 101.02}, "sites": [["Ba", "2e", 0.1214, 0.25, 0.4746], ["Ba", "4f", 0.2046, 0.0784, 0.872], ["Sn", "2e", 0.6125, 0.25, 0.7914], ["Sn", "2e", 0.8433, 0.25, 0.1002], ["Sn", "4f", 0.2218, 0.5526, 0.4474], ["Sn", "4f", 0.4552, 0.1136, 0.227], ["S", "2e", 0.2497, 0.25, 0.0687], ["S", "2e", 0.5737, 0.25, 0.3777], ["S", "2e", 0.955, 0.25, 0.716], ["S", "4f", 0.087, 0.0788, 0.29], ["S", "4f", 0.2604, 0.6055, 0.0504], ["S", "4f", 0.4056, 0.0727, 0.6146]]}}, "values": {"formation_energy_eV_per_atom": -1.204, "energy_above_hull_meV_per_atom": 0, "cohesive_energy_eV_per_atom": 4.27, "band_gap_eV": 1.53, "gap_is_direct": true, "least_direct_gap_eV": 1.53, "density_g_per_cm3": 4.84, "volume_Å3_per_atom": 26.92, "magnetic_order": "none", "formation_energy_with_spin_orbit_eV_per_atom": -1.198, "band_gap_with_spin_orbit_eV": 1.52, "least_direct_gap_with_spin_orbit_eV": 1.52, "dimensions_of_bonding": 3, "is_polar": false, "nearest_neighbours_Å": {"Sn–S": 2.45, "Ba–S": 3.16}, "neighbours": {"Ba1": "7 S at 3.17 to 3.36 Å", "Ba2": "7 S at 3.16 to 3.50 Å", "Sn1": "5 S (1 at 2.45, 2 at 2.69 and 2 at 3.31 Å) [SnS₃ trigonal pyramid]", "Sn2 and Sn3": "3 S at 2.55 to 2.65 Å [SnS₃ trigonal pyramid]", "Sn4": "4 S (3 at 2.56 to 2.74 and 1 at 3.16 Å) [SnS₄, all to one side, with angles of 80 to 167°; 1 more S at 3.72 Å]", "S1": "3 Sn (1 at 2.59 and 2 at 2.74 Å) and 2 Ba at 3.29 Å", "S2 and S4": "2 Sn at 2.56 to 2.60 Å (91 to 99° apart) and 2 Ba at 3.17 to 3.36 Å", "S3": "1 Sn at 2.45 Å and 3 Ba (2 at 3.16 and 1 at 3.20 Å)", "S5": "2 Sn at 2.63 and 2.69 Å (87° apart) and 3 Ba (1 at 3.19, 1 at 3.26 and 1 at 3.28 Å)", "S6": "4 Sn (2 at 2.55 to 2.65 and 2 at 3.16 to 3.31 Å, the nearest two 90° apart) and 2 Ba at 3.25 and 3.50 Å"}, "shortest_distances_of_other_pairs_Å": {"Sn–Sn": 3.47, "Ba–Sn": 3.63}, "lowest_mixture_of_other_formulas": [{"formula": "BaSnS2", "space_group": "P2_1/c", "share_of_atoms": 0.667, "formation_energy_eV_per_atom": -1.53, "structure_is_from": "the Materials Project"}, {"formula": "SnS", "space_group": "Pnma", "share_of_atoms": 0.333, "formation_energy_eV_per_atom": -0.522, "structure_is_from": "the Materials Project"}], "energy_above_that_mixture_meV_per_atom": -10}, "measured": ["Measured at an unlisted temperature: a = 6.139 Å, b = 13.493 Å, c = 11.821 Å and β = 101.02° (Acta Crystallographica B 36, 2935, 1980; COD 2106925). The relaxed volume is 0.8% larger. In the measured cell, the relaxed fractional coordinates put every atom within 0.04 Å of its measured place.", "Measured on BaSn2S3 (monoclinic): density 4.88 g/cm³ (calculated from X-ray cell).", "Measured on BaSn2S3 (β, orthorhombic): density 4.819 g/cm³ (powder, experimental, below X-ray density).", "Measured: volume 26.70 Å³/atom (diffraction)."], "notes_on_the_results": {"notes": ["DFT reaches this structure both by itself and after a learned potential has taken the relaxation's first steps. No distortion of lower symmetry was looked for, except any that an order of spins or orbitals brings, so the crystal may be unstable against one.", "Through its 7 S, Ba1 shares edges with 2 Ba and 5 Sn, and corners with 4 Ba and 7 Sn. Through its 7 S, Ba2 shares edges with 4 Ba and 3 Sn, and corners with 3 Ba and 10 Sn. Through its 3 to 5 S, each Sn shares edges with 1 to 5 Ba and 1 to 2 Sn, and corners with 3 to 6 Ba and 2 to 6 Sn (Sn–S–Sn 89 to 172°).", "Learned potentials relaxed some other structures of this formula and put them higher, and DFT didn't calculate them, so one may still be lower. The nearest is in space group Pm, and is estimated to lie about 55 meV per atom higher.", "The relaxed crystal is itself among the listed phases, one from the Materials Project, and the Materials Project or the COD lists a sample in its space group.", "No moments survive from a start with parallel spins.", "The band gap is direct, at the zone-boundary point k = (0.5, 0, −0.5). Here k is in the reciprocal axes of the conventional cell."]}, "run_times": {"relaxation_and_ground_state": ["The learned potential PET-MAD, first guess at the structure, which DFT may not use (36 atoms): 13 s on 4 vCPUs (Intel Xeon).", "r²SCAN+rVV10 single point, 3 runs (36 atoms): from 16 s (12 k-points, spin-polarised) to 25 s (54 k-points) on 16 vCPUs (AMD EPYC), summing to 59 s.", "r²SCAN+rVV10 single point (36 atoms, 8 k-points): 32 s on 4 vCPUs (Intel Xeon).", "r²SCAN+rVV10 relaxation, 2 runs (36 atoms): 16 s (8 k-points, 6 steps) and 25 s (12 k-points, 7 steps) on 16 vCPUs (AMD EPYC).", "r²SCAN+rVV10 single point with band energies, 2 runs (36 atoms, 12 k-points): 22 s (bands at 25 k-points) and 42 s (bands at 48 k-points) on 16 vCPUs (AMD EPYC).", "r²SCAN+rVV10+SOC single point with band energies (36 atoms, 8 k-points, bands at 11 k-points): 48 s on 16 vCPUs (AMD EPYC).", "Together these used 60 vCPU-minutes."]}}